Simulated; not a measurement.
{"formula": "Eu(H2PO4)2·H2O", "space_group": "P-1", "property": "magnetic ordering temperature, exchange couplings and magnons", "method": {"name": "r²SCAN+U (U = 5.4 eV on Eu) linear response, with a classical Monte Carlo", "program": "The DFT code and UppASD 6.0.2", "known_error": "It gave 0.5 to 2.9 times the measured one, and came within a quarter for none."}, "notes": ["These values belong to the calculated collinear order, which may well not be the real one, and another order would have others.", "The spins are turned slightly, with all the electrons free to relax, and the energy is mapped on E = −Σ J e·e over pairs of unit vectors, so a positive J favours parallel spins.", "The model leaves out anisotropy, which can hold a collinear order against a small gain.", "The Curie–Weiss temperature is much rougher than an ordering temperature, and can have the wrong sign where couplings compete.", "A coupling's neighbours are the number of such pairs that an atom of its first site has, on average.", "With the same couplings, quantum spins S would have mean-field and Curie–Weiss temperatures (S + 1)/S times as large as these classical ones.", "The model leaves out the spins' dipolar energy, which matters where they order at a few kelvin.", "With a U the couplings and magnons may still be too strong. Classical spins order too low, which can hide that in the temperature.", "The remaining notes are on the crystal's structure and ground state.", "r²SCAN can make the volume of a compound of divalent Eu 5% too small.", "r²SCAN puts europium's filled 4f states too high, so the real gap may be much wider than r²SCAN's.", "r²SCAN+rVV10 can choose the wrong magnetic order, or give one to a crystal that really has none."], "caution": "Some of these results are doubtful; see the notes after them.", "values": {"curie_temperature_K": null, "mean_field_temperature_K": null, "curie_weiss_temperature_K": -0.28, "model_keeps_the_order": false, "magnon_bandwidth_meV": null, "mean_spins_with_what_they_induce_μB": {"Eu": 7.0}, "chief_couplings": [{"pair": "Eu–Eu", "distance_Å": 4.11, "neighbours": 2, "J_meV": -0.06}, {"pair": "Eu–Eu", "distance_Å": 5.91, "neighbours": 1, "J_meV": 0.01}]}, "structure": {"cell": {"a": 5.698, "b": 6.267, "c": 12.134, "alpha": 93.93, "beta": 95.4, "gamma": 113.23}, "sites": [["Eu", "2i", 0.0369, 0.2778, 0.1106], ["H", "2i", 0.0279, 0.6445, 0.3199], ["H", "2i", 0.0391, 0.2081, 0.4895], ["H", "2i", 0.1874, 0.6019, 0.6829], ["H", "2i", 0.3192, 0.4202, 0.7854], ["H", "2i", 0.3473, 0.8004, 0.5208], ["H", "2i", 0.4347, 0.0394, 0.2023], ["P", "2i", 0.274, 0.1105, 0.3793], ["P", "2i", 0.4703, 0.2204, 0.8985], ["O", "2i", 0.0924, 0.4902, 0.732], ["O", "2i", 0.1526, 0.272, 0.4315], ["O", "2i", 0.1801, 0.8774, 0.4277], ["O", "2i", 0.2228, 0.0912, 0.2541], ["O", "2i", 0.2422, 0.1642, 0.9612], ["O", "2i", 0.2623, 0.68, 0.0387], ["O", "2i", 0.4124, 0.9808, 0.826], ["O", "2i", 0.424, 0.7598, 0.5894], ["O", "2i", 0.4832, 0.4072, 0.8146]], "relaxed_in": "r²SCAN+rVV10", "starting_structure": "a guess, made by putting other elements into another crystal's structure, and relaxing or resizing it with learned potentials"}, "ground_state": {"method": "r²SCAN+rVV10", "program": "dft", "energy_above_hull_meV_per_atom": 15, "magnetic_order": "ferromagnetic", "kind_of_order_is_decided_in_this_method": false}, "notes_on_the_results": {"notes": ["Europium's couplings are weak, so they can be sensitive to the PAW data, to the U, and to the orbitals on which that acts, which here are orthogonalised pseudo-atomic ones.", "In this calculation it is an insulator.", "All of one atom's couplings add up to: Eu −0.07 meV. The model fades them out between 7 and 14 Å, and each sum is of the faded ones, though the chief couplings are given whole. Couplings that aren't listed change these sums markedly.", "Cooled in UppASD, the model ends in another collinear order, 0.10 meV per spin below this order. In that state the Eu–Eu pairs at 4.11 Å that are parallel in this order have a mean cosine of −1.00, and the Eu–Eu pairs at 5.70 Å that are parallel in this order have a mean cosine of −1.00.", "In a classical Monte Carlo (UppASD) the cooled state orders at 0.11 K, against 0.47 K in mean field. Since that state isn't the collinear order that was calculated, neither of its temperatures is given as a value. Couplings from small turns may not hold so far from the calculated order, so they suggest only that turning some spins would lower it. In one direction its order has next to no stiffness, since its layers or chains are hardly coupled or since couplings cancel, and a lone layer or chain of such spins never quite orders. So the Monte Carlo's figure is only an estimate: the temperature at which the order spreads across the finite sample that was simulated, or across one of its layers. Whether and where the real crystal orders would depend on its anisotropy and on quantum fluctuations, which are left out.", "The response is on a k-mesh of 60 points, with a smearing of 0.05 eV.", "The remaining notes are on the crystal's structure and ground state.", "The magnetic order is undecided, since the lowest states are too close to rank with confidence."]}, "run_times": {"this_property": ["r²SCAN+U single point (36 atoms, 40 k-points, spin-polarised, light settings): 12 s on 16 vCPUs (Intel Xeon).", "r²SCAN+U single point with exchange couplings (36 atoms, 60 k-points, spin-polarised): 19 min on 8 vCPUs (Intel Xeon).", "UppASD, classical Heisenberg Monte Carlo temperature scan with the model's ground state (2 spins and 57 couplings per cell, supercells of some thousands of spins): 1.9 min on 2 vCPUs (Intel Xeon).", "Together these used 2.7 vCPU-hours."]}}